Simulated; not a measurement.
{"formula": "Nb3PoBr7", "space_group": "P3m1", "property": "one free layer's structure and bands, and the energy to peel it off the crystal", "method": {"name": "r²SCAN+rVV10, with HSE06 for the gap that is marked so", "program": "dft", "known_error": "In our tests its exfoliation energies lay within the wide scatter of measurements for three crystals and 35% under the one measurement for a fourth, the gaps of 11 monolayers were on average a fifth narrower than tunnelling spectra give on a substrate (which itself narrows them), and the ionisation energies of three dichalcogenides were within 0.15 eV of the usual values on a substrate, so that with the narrow gaps their affinities came out 0.4 to 0.6 eV too large, while wide-gap BN's ionisation energy was 1.5 eV too small. Those tests were all without HSE06."}, "notes": ["The layer is polar, so its ionisation energies and affinities are for its lower face and then its upper one, by the heights in its structure.", "The layer's other figures leave out spin–orbit coupling.", "The layer was relaxed with about 14 Å of vacuum between its images, keeping its symmetry, and wasn't tested for distortions or unstable vibrations. Its cell is converged to about 0.3% by its stress, with any steps made between relaxations in fixed cells.", "The space group and the ground state are the bulk crystal's, as are the sizes of the errors in the later notes, though their warnings about the method hold for the layer too.", "The remaining notes are on the crystal's structure and ground state.", "Nearly all the compounds of Po from which the hull is built are copies of like elements' compounds, so a missing competing phase is likelier than usual."], "caution": "Some of these results are doubtful; see the notes after them.", "values": {"exfoliation_energy_meV_per_Å2": 13.5, "exfoliation_energy_meV_per_atom": 55, "layer_band_gap_eV": 0.89, "layer_gap_is_direct": true, "layer_valence_top_at": "M", "layer_conduction_bottom_at": "M", "layer_band_gap_hse06_eV": 1.53, "layer_band_gap_with_spin_orbit_eV": 0.82, "layer_ionisation_energy_eV": [5.18, 5.37], "layer_electron_affinity_eV": [4.29, 4.48], "layer_step_in_vacuum_level_eV": 0.19, "layer_magnetic_order": "none", "layer_thickness_between_outermost_nuclei_Å": 3.92, "layer_strain_when_freed_percent": 0.0, "layer_spacing_in_the_crystal_Å": 6.85, "shortest_contact_between_layers_Å": 3.64}, "structure": {"free_layer": {"layer_group_in_its_standard_setting": "p3m1", "cell": {"a": 7.199, "b": 7.199, "gamma": 120.0}, "columns": ["element", "x", "y", "height_Å"], "atoms": [["Nb", 0.2727, 0.1364, -0.261], ["Nb", 0.8636, 0.1364, -0.261], ["Nb", 0.8636, 0.7273, -0.261], ["Po", 0.0, 0.0, 1.962], ["Br", 0.1672, 0.3345, -1.962], ["Br", 0.1672, 0.8328, -1.962], ["Br", 0.6655, 0.8328, -1.962], ["Br", 0.6667, 0.3333, -1.694], ["Br", 0.0027, 0.5014, 1.123], ["Br", 0.4986, 0.5014, 1.123], ["Br", 0.4986, 0.9973, 1.123]], "relaxed_in": "r²SCAN+rVV10"}, "bulk_crystal": {"cell": {"a": 7.199, "c": 6.854}, "sites": [["Nb", "3d", 0.1366, 0.8634, 0], ["Po", "1a", 0, 0, 0.3213], ["Br", "1b", "1/3", "2/3", 0.7891], ["Br", "3d", 0.5006, 0.4994, 0.2057], ["Br", "3d", 0.8311, 0.1689, 0.7548]], "relaxed_in": "r²SCAN+rVV10", "starting_structure": "a guess, made by putting other elements into another crystal's structure, with its cell estimated from like compounds, by learned potentials and a fit to DFT's volumes"}}, "ground_state": {"method": "r²SCAN+rVV10", "program": "dft", "energy_above_hull_meV_per_atom": 11, "magnetic_order": "none"}, "notes_on_the_results": {"notes": ["Where the edges lie is less sure than the gap, since other valleys may come close.", "In HSE06, by the DFT code, at the same positions and without spin–orbit coupling or a dipole correction, the layer's gap is 1.53 eV, direct or nearly so. The crystal's gap in HSE06 is 1.43 eV.", "In the DFT code's r²SCAN+rVV10, with no dipole correction, the layer's gap is 0.82 eV with spin–orbit coupling and 0.89 eV without. The gaps alone don't show whether it has inverted the bands.", "The shortest contact between the crystal's layers is Po–Br, which may be partly a chemical bond, unlike those in the van der Waals crystals of our tests.", "The remaining notes are on the crystal's structure and ground state.", "The crystal lies 11 meV per atom above another structure of this formula, one built by analogy with a form of Nb₃TeCl₇, in space group P-3m1.", "Spin–orbit coupling narrows the gap in r²SCAN+rVV10 little, if at all. In our tests on such compounds of Pb, Bi or Po, that gap was typically 20 to 30% narrower than HSE06's, which may itself be too wide."]}, "run_times": {"this_property": ["r²SCAN+rVV10 single point, 7 runs (11 atoms): from 35 s to 69 s (both of those: 150 k-points) on 4 vCPUs (Intel Xeon), summing to 6.0 min.", "r²SCAN+rVV10 single point, 5 runs (11 atoms, 150 k-points): 12 to 42 s each on 16 vCPUs, summing to 2.2 min.", "r²SCAN+rVV10 relaxation in a fixed cell, 2 runs (11 atoms, 25 k-points, cell with vacuum): 30 s (3 steps) and 1.7 min (5 steps) on 16 vCPUs.", "r²SCAN+rVV10 single point with band energies, 2 runs (11 atoms, 25 k-points, bands at 34 k-points, cell with vacuum): 15 to 27 s each on 16 vCPUs.", "r²SCAN+rVV10 single point with band energies, 2 runs (11 atoms, 25 k-points, bands at 12 k-points, cell with vacuum): 51 to 75 s each on 4 vCPUs (Intel Xeon).", "HSE06 single point (11 atoms, 36 k-points, cell with vacuum): 25 s on 32 vCPUs (Intel Xeon).", "HSE06 single point with band energies (11 atoms, 4×4×4 k-mesh, bands at 1 k-point): 60 s on 16 vCPUs (Intel Xeon).", "r²SCAN+rVV10+SOC single point with band energies, 2 runs (11 atoms, 36 k-points, cell with vacuum): 90 s (with a search for the band edges over many further k-points) and 92 s (bands at 7 k-points) on 16 vCPUs.", "Together these used 3.2 vCPU-hours."]}}